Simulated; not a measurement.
{"formula": "Au2RhIn", "space_group": "I-4m2", "property": "orbital make-up of the electronic states", "method": {"name": "r²SCAN, with Löwdin's projections of the states", "program": "our DFT code", "known_error": "In our tests on 61 crystals, our DFT code and VASP agreed within 0.05 eV on a centre and 1 point on a share nine times in ten, but another choice of orbitals often changes a share by 10 to 60% of itself, and typically moves a centre by 0.1 eV, or by 0.3 for an early metal's d and 0.7 for a metal's p."}, "notes": ["Our DFT code projects the states on free atoms' orbitals, made orthogonal by Löwdin's method, and our own script averages over energy, so counts and shares are approximate.", "A shell's centre is the mean energy of the middle 80% of its filled states, over all its element's atoms, and its marks are the means around their 10% and 90% points. Its count includes its share of the bonds, so a formally empty shell has one too.", "Energies are from the Fermi level, and states are counted down to −12 eV, or −17 for In 5s and In 5p. A shell may have gaps between its marks, so its centre is a mean and needn't be a level. Weight in a distant band can pull a mark far out, and the centre too.", "Densities of states are of both spins, and are converged to about 5%, except beside narrow peaks and in dips. Those at the Fermi level are averaged over about 0.1 eV, so beside a steep edge they take in its tail.", "The rest of the states lies in shells that aren't named, such as most elements' outer s, or in no orbital, as between the atoms. Most metals' empty p shells aren't projected on, so their neighbours' counts and shares take in part of that weight.", "These states are calculated without spin–orbit coupling, which would split Au 5d and In 5p."], "caution": "The crystal's structure or ground state is in some doubt; see the notes after the results.", "structure": {"cell": {"a": 4.184, "c": 7.793}, "sites": [["Au", "2a", 0, 0, 0], ["Au", "2c", 0, 0.5, 0.25], ["Rh", "2b", 0, 0, 0.5], ["In", "2d", 0, 0.5, 0.75]], "relaxed_in": "r²SCAN", "starting_structure": "a calculated one from the Alexandria database"}, "values": {"filled_shells": {"Au 5d": {"electrons_per_atom": 9.6, "centre_eV": -4.8, "lower_mark_eV": -6.3, "upper_mark_eV": -2.7}, "Rh 4d": {"electrons_per_atom": 8.6, "centre_eV": -1.73, "lower_mark_eV": -4.6, "upper_mark_eV": -0.7}, "In 5s": {"electrons_per_atom": 1.2, "centre_eV": -6.51, "lower_mark_eV": -8.9, "upper_mark_eV": -1.9}, "In 5p": {"electrons_per_atom": 2.2, "centre_eV": -4.22, "lower_mark_eV": -7.3, "upper_mark_eV": -0.9}}, "states_at_the_fermi_level_per_eV_per_atom": 0.3, "mean_states_per_eV_per_atom_in_ranges_from_the_fermi_level": {"−1.5 to 0 eV": 1.0, "−0.3 to 0 eV": 0.35, "0 to 0.3 eV": 0.29, "0 to 1.5 eV": 0.36}, "shares_at_the_fermi_level_percent": {"Rh 4d": 44, "In 5p": 21, "Au 5d": 13, "In 5s": 5, "the rest": 17}, "states_at_the_fermi_level_per_eV_per_atom_of_its_element": {"Au 5d": 0.078, "Rh 4d": 0.53, "In 5s": 0.059, "In 5p": 0.25}}, "ground_state": {"method": "r²SCAN", "program": "our DFT code", "energy_above_hull_meV_per_atom": 75, "magnetic_order": "none"}, "notes_on_the_results": {"notes": ["Within 1.5 eV of the Fermi level the density of states, per eV and atom and averaged over about 0.1 eV, is highest (1.86) at −1.15 eV. It stays above half of that from −1.43 to −0.68 eV. Within 1.5 eV of the Fermi level it is lowest (0.29) at +0.25 eV.", "The remaining notes are on the crystal's structure and ground state.", "Another structure of this formula, one from Alexandria in space group P4/mmm, lies 58 meV per atom below the crystal."]}, "run_times": {"this_property": ["Our DFT code, r²SCAN single point with density of states (4 atoms, 10×10×10 k-mesh, 18×18×18 k-mesh for the density of states): 45 s on 4 vCPUs (Intel Xeon)."]}}